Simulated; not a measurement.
{"property": "binding energies and charge levels of a defect pair", "host": "wurtzite ZnO", "formula": "ZnO", "space_group": "P6_3mc", "defect": "Al on a site of Zn next to Li on a site of Zn", "symbol": "Al_Zn–Li_Zn", "method": "The defects' values and the gaps are calculated by DFT, and not measured. The main ones are the hybrid HSE06's, with PBE0's and r²SCAN's beside them where those were obtained. The program is the DFT code, a plane-wave PAW code, at 420 eV, with one mean-value k-point in each supercell. In every functional the cell is held at r²SCAN's lattice, and the host's sites and the distances between them are r²SCAN's. At each charge r²SCAN relaxed many starts in the small cell (sites, bonds made or broken, spins and random moves), and the best of those in the main cell. HSE06 then relaxed the best few at the charges that might be stable, with further starts where a carrier might settle on one atom. PBE0, whose gap is wider, relaxed HSE06's lowest states again. Charged cells have Kumagai and Oba's correction (Phys. Rev. B 89, 195205), by our own code, with the static permittivity. Band edges are the perfect crystal's in the same functional, a hybrid's from a coarse mesh plus r²SCAN's change to a fine one, and they aren't shifted to the measured gap. As a check of the size, r²SCAN's lowest structures were relaxed again in the large cell. There is no spin–orbit coupling, dispersion term or vibrational energy. Each run's spin is collinear and fixed. Open shells with no net spin were tried only on dangling bonds in a covalent crystal, or where some moments had turned over by themselves. Holes on separate anions were mostly tried only with parallel spins, so their net spin is undecided.", "known_error": "Against 60 measured levels of pairs, most of them in Si and none a deep one in an oxide, this method's HSE06 missed by 0.09 eV on average and by at most 0.42, so close levels or spins may be in the wrong order, and 14 of the 60 came out metastable or at or beyond a band's edge. Against 18 measured binding energies HSE06 missed by 0.21 eV on average and by at most 0.74, nearly always binding too strongly. Other functionals' values weren't checked against measurements. Levels in wide-gap oxides and nitrides are probably less sure, since they move with the share of exact exchange. The large cell moved about 95% of r²SCAN's levels and bindings by 0.09 eV or less, though it tends to move a layered host's further. Searching 61 defects again, with three times the random moves, found a lower state in HSE06 for 5 of them, by 0.2 to 0.5 eV, and at 7 of 183 stable charges.", "definitions": "The two parts are nearest neighbours of their kinds of site, and an interstitial lies beside its partner or on an atom beside it. A binding energy is the separate parts' energy less the pair's, so it's positive where they attract. At a fixed charge the parts share it in the cheapest way that their counted states allow, which may leave a hole (h⁺) or an electron (e⁻) to the crystal. At a given Fermi level each has its own stable charge, and electrons come and go at that level. A neutral defect is the lowest of its neutral state and its charged ones with their carriers given to the crystal, at the band's edge or self-trapped. Each charge has the lowest sites, shape and spin that were found for it, so a level may join states on unlike sites. Levels are thermodynamic. Stable charges, structures and unlabelled values are HSE06's. A level at or just beyond an edge is of a localised state, and may lie inside the real gap, above all where HSE06's is too narrow. Another functional's values are for the same charges, from its own valence band, and may lie outside its own gap. They're left out where no such state was obtained in it, or its lowest isn't counted. A state isn't counted if a carrier has over 30% of its weight spread on the far half of the atoms, so shallow, hydrogen-like levels are missing, and such a donor or acceptor shows as charged across the gap. Nor is one in which the host breaks down at an extreme charge, by joining its anions with more holes than the parts bring or by further atoms leaving their sites, though most that have a milder charge's shape do count, as do most pairs with v_O at +2. Such states weren't searched in full. A state's energy is its cell's less the perfect cell's, with its electrons exchanged at the valence band's top and no reservoir for its atoms. Its nearest atoms are in Å from its middle. An atom's moment is the spin in its share of the cell, which can be a neighbour's dangling bond's. A small v is a vacancy.", "notes_with_values_in_HSE06_unless_they_name_another_method": ["Some of these results are doubtful; see the notes after them."], "band_gap_eV": {"HSE06": 2.53, "PBE0": 3.21, "r2SCAN": 1.24}, "binding_energies": {"at_fixed_charge": [{"reaction": "Al_Zn(+1) + Li_Zn(-1) → Al_Zn–Li_Zn(0)", "binding_eV": {"HSE06": 0.55, "PBE0": 0.55, "r2SCAN": 0.53, "r2SCAN_in_the_large_cell": 0.53}}], "by_fermi_level_in_HSE06": [{"fermi_level": "the valence band's top", "reaction": "Al_Zn(+1) + Li_Zn(0) + e⁻ → Al_Zn–Li_Zn(0)", "binding_eV": {"HSE06": 0.42}}, {"fermi_level": "mid-gap", "reaction": "Al_Zn(+1) + Li_Zn(-1) → Al_Zn–Li_Zn(0)", "binding_eV": {"HSE06": 0.55}}, {"fermi_level": "the conduction band's bottom", "reaction": "Al_Zn(+1) + Li_Zn(-1) → Al_Zn–Li_Zn(0)", "binding_eV": {"HSE06": 0.55}}], "between_neutral_defects_in_HSE06": {"binding_eV": {"HSE06": 2.95}, "with_their_carriers_in_the_crystal": ["Al_Zn(+1)"]}, "further_apart_in_r2SCAN": {"charge": 0, "about": "Some pairings beyond nearest neighbours, on the nearest pair's kinds of site, each relaxed once at its spin, with no search. A negative energy means that it's bound more strongly.", "pairings": [{"sites_apart_Å": 4.56, "energy_above_the_nearest_pair_eV": {"r2SCAN": 0.17}}, {"sites_apart_Å": 4.56, "energy_above_the_nearest_pair_eV": {"r2SCAN": 0.18}}, {"sites_apart_Å": 4.56, "energy_above_the_nearest_pair_eV": {"r2SCAN": 0.19}}]}}, "stable_charges_in_HSE06": [0], "charge_transition_levels": [], "parts_alone": {"Al_Zn": {"stable_charges_in_HSE06": [1], "charge_transition_levels": []}, "Li_Zn": {"stable_charges_in_HSE06": [0, -1], "charge_transition_levels": [{"transition": "(0/-1)", "above_valence_band_eV": {"HSE06": 0.13, "PBE0": 0.5}, "below_conduction_band_in_HSE06_eV": 2.4}]}}, "states": [{"method": "HSE06", "charge": 1, "stable_for_fermi_levels_eV": null, "net_spin_μB": 1, "structure": "One Al lies on a 4-fold site of Zn, with 4 O at 1.77 to 1.80 Å. One Li lies 0.30 Å from a 4-fold site of Zn, with 3 O at 1.86 to 1.97 Å. Those two atoms are 3.04 Å apart. Its largest moments, in μB, are 0.74 on O.", "energy_eV": {"HSE06": 5890.964}, "of_which_Kumagai_Oba_correction_eV": 0.052}, {"method": "HSE06", "charge": 0, "stable_for_fermi_levels_eV": [0.0, 2.53], "net_spin_μB": 0, "structure": "One Al lies on a 4-fold site of Zn, with 4 O at 1.76 to 1.81 Å. One Li lies on a 4-fold site of Zn, with 4 O at 1.94 to 2.12 Å. Those two atoms are 3.21 Å apart.", "energy_eV": {"HSE06": 5890.735}, "of_which_Kumagai_Oba_correction_eV": 0, "nearest_atoms": ["Al -0.80 0.46 1.31", "Li 0.80 -0.46 -1.31", "O 0.66 -0.38 0.80", "O -0.82 2.17 0.76", "O -2.29 -0.38 0.76", "O -0.83 0.47 3.12", "O -0.80 0.46 -1.90", "O 0.81 -2.32 -1.89", "O 2.42 0.46 -1.89"]}], "search": {"charges_tried": [-2, -1, 0, 1, 2], "r2SCAN_relaxations_in_the_small_cell": 230, "r2SCAN_relaxations_in_the_main_cell": 8, "HSE06_relaxations": 9}, "host_crystal": {"lattice": "relaxed in r²SCAN", "primitive_cell_Å": ["3.2351 0.0000 0.0000", "-1.6176 2.8017 0.0000", "0.0000 0.0000 5.2112"], "atoms_Å": ["Zn 0.0000 1.8678 5.2096", "Zn 1.6176 0.9339 2.6040", "O 0.0000 1.8678 1.9767", "O 1.6176 0.9339 4.5823"], "static_permittivity_in_r2SCAN_xx_yy_zz": [8.8, 8.8, 9.7], "supercells": {"small": {"atoms": 72, "nearest_image_Å": 10}, "main": {"atoms": 140, "nearest_image_Å": 12.4, "matrix": [[2, 4, -1], [1, -3, -1], [-4, -3, -1]], "k_point": [0.23, -0.23, 0.25]}, "large": {"atoms": 280, "nearest_image_Å": 16}}}, "notes_on_the_results": {"notes_with_values_in_HSE06_unless_they_name_another_method": ["Li_Zn(0) has a state whose carrier is too diffuse for this cell (36% of it is on the far half of the atoms), which isn't counted. As the cell gives it, it would be stable by up to 0.06 eV, so a level near that band may be missing.", "HSE06 probably holds Li_Zn's hole far too weakly. Published DFT with a correction for holes (Lany and Zunger, 2009, arXiv:0905.0018) finds a deep acceptor, with the hole on one O and (0/-1) at 0.86 eV above the valence band. If so, whatever rests on neutral Li_Zn, or on a Fermi level at that band, is off by as much as the levels differ."]}, "run_times": ["search of many r²SCAN relaxations, four at a time, in the small cell, 8 runs (72 atoms): 296 to 935 s each on 16 vCPUs (AMD EPYC).", "r²SCAN relaxation, in the main cell, 13 runs: 40 to 135 s each on 8 vCPUs (AMD EPYC).", "HSE06 band edges, in the primitive cell (4 atoms): 8 s on 32 vCPUs (AMD EPYC).", "r²SCAN band edges, in the primitive cell, 2 runs (4 atoms): 5 to 10 s each on 32 vCPUs (AMD EPYC).", "HSE06 relaxation, in the main cell, 10 runs: 5 to 39 s each on one H100.", "r²SCAN relaxation, in the large cell: 57 s on 32 vCPUs (AMD EPYC).", "r²SCAN relaxation, in the large cell: 5 s on one H100.", "PBE0 relaxation, in the main cell, 2 runs: 5 to 6 s each on one H100.", "PBE0 band edges, in the primitive cell (4 atoms): 7 s on 32 vCPUs (AMD EPYC)."]}